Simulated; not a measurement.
{"subject": "Segregation of Ni in place of Ru to the Σ3 (111)[1-10] symmetric tilt boundary of RuAl (CsCl type)", "series": ["Guests in place of Ru at the Σ3 (111)[1-10] symmetric tilt boundary of RuAl (CsCl type), in which the guest changes", "Ni in place of Ru at the grain boundaries of RuAl (CsCl type), in which the boundary changes"], "method": "Plane-wave PAW r²SCAN, at a cutoff of 480 eV, with no spin–orbit coupling, zero-point energy or entropy. The periodic cell has 112 sites and one guest for every 0.62 nm² of the boundary, 8.4 Å from its images. Its size is fixed, and its second boundary, whose atoms are held, is 12.5 Å away. The learned potential PET-MAD proposed forms at the boundary from 24 starts. r²SCAN relaxed 2 of those forms, mostly the likeliest to be lowest. The perfect crystal, in a cell of 128 sites, was searched likewise. Throughout, the perfect crystal included, the guest replaces one Ru atom. It may prefer another sort of site, which isn't compared here. A guest beside a vacancy wasn't tried, and a large one may lie lower there. Relaxations ran to 0.015 eV/Å, looser than the program's default, on 6 k-points with a Gaussian smearing of 0.25 eV. Each energy is a single point on 39 k-points, at a smearing of 0.15 eV, with a search for lower electronic states, extrapolated to no smearing. In those the program solves a few k-points and interpolates to the rest, which isn't its default, and the search's trials take a coarser mesh. The other cells' meshes are about as dense. The other methods are such single points on r²SCAN's lowest structures, scaled to their own volume of RuAl: PBEsol (360 eV, lengths × 0.9975) and RPBE (360 eV, lengths × 1.0131). Neighbours are an element's atoms up to 1.25 times as far as its nearest. A segregation energy is a form's energy less that of the guest's lowest form in the perfect crystal, so a negative one means that the boundary binds it. Whether the guest would dissolve or precipitate isn't tested.", "known_errors": "In our tests on 6 cases in conducting compounds, twice the area moved the lowest segregation energy by 0.03 eV on average (3% of the mean size, and at most 0.05 eV), and the change in the work of separation by 0.02 eV on average (2% of the mean size, and at most 0.03 eV). Harder searches on other potentials found a form over 0.05 eV lower, in the bulk or at the boundary, in 1 of 20 random cases, and on the faces in 1 of 20. The wider cells were of NiAl, RuAl and TiN, the searches were in those, ZrN and TaN, and neither had a silicide or an antisite.", "lab_check": "Too few measurements could be compared to pass or fail our segregation energies in conducting compounds. Against the only one, a loosely measured free energy in NiAl, r²SCAN bound the guest too strongly, by 438% of the measured size.", "clean_boundary": {"method": "r²SCAN", "crystal": "CsCl type", "sigma": 3, "disorientation_deg": 60.0, "energy_J_m2": 1.557, "excess_volume_A": 0.43, "roomiest_hole_radius_A": 2.08, "roomiest_hole_radius_in_the_bulk_A": 1.67, "repeat_in_coincidence_cells": 1, "found_by": "A search of 1,140 trials on interatomic potentials, ranked by the learned PET-MAD, varied the grains' slide, the boundary's number of atoms and its repeat, at the crystal's composition. r²SCAN relaxed the lowest candidates, and this is the lowest of those that ended soundly, or the simplest that ties with it."}, "in_the_perfect_crystal": [{"form": "in place of Ru", "r²SCAN": {"site_without_the_guest": {"neighbours": "8 Al at a mean 2.58 Å and 6 Ru at a mean 2.98 Å", "Voronoi_volume_A3": 13.3}, "guest_to_neighbours_A": {"Al": [2.59, 2.59, 2.59, 2.59, 2.59, 2.59, 2.59, 2.59], "Ru": [2.95, 2.95, 2.95, 2.95, 2.95, 2.95]}, "guest_Voronoi_volume_A3": 13.2, "largest_move_of_the_host_A": 0.03, "guest_Bader_charge_e": -1.07}}], "at_the_boundary": [{"form": "in place of Ru, 1.2 Å from the plane", "such_places_per_nm2": 12.98, "r²SCAN": {"site_without_the_guest": {"neighbours": "4 Ru at a mean 2.70 Å and 7 Al at a mean 2.63 Å", "Voronoi_volume_A3": 13.6}, "guest_to_neighbours_A": {"Ru": [2.36, 2.82, 2.82, 2.82], "Al": [2.47, 2.51, 2.51, 2.52, 2.63, 2.63, 2.63]}, "guest_Voronoi_volume_A3": 12.9, "largest_move_of_the_host_A": 0.1, "guest_Bader_charge_e": -1.29, "segregation_energy_eV": 0.18}}, {"form": "in place of Ru, 2.6 Å from the plane", "such_places_per_nm2": 12.98, "r²SCAN": {"site_without_the_guest": {"neighbours": "8 Al at a mean 2.62 Å and 6 Ru at a mean 2.96 Å", "Voronoi_volume_A3": 13.5}, "guest_to_neighbours_A": {"Al": [2.52, 2.52, 2.52, 2.63, 2.64, 2.64, 2.64, 2.68], "Ru": [2.91, 2.91, 2.91, 2.94, 2.94, 2.94]}, "guest_Voronoi_volume_A3": 13.2, "largest_move_of_the_host_A": 0.11, "guest_Bader_charge_e": -0.9, "segregation_energy_eV": 0.2}}], "lowest_form": {"segregation_energy_eV": {"r²SCAN": 0.18, "PBEsol": 0.09, "RPBE": 0.15}, "agreement": "The methods agree on the sign. In r²SCAN, PBEsol and RPBE the guest prefers the bulk. They span 0.09 eV, or 50% of the largest."}, "structure": {"about": "The lowest form at the boundary, relaxed in r²SCAN, in Å, from the guest outwards. The boundary is normal to z.", "cell": [[8.437, 0.0, 0.0], [4.219, 7.307, 0.0], [0.0, 0.0, 24.968]], "atoms": "Ni 0.00 0.00 0.00; Ru 0.00 0.00 2.36; Al 0.00 0.00 -2.47; Al 2.08 1.20 -0.74; Al -2.08 1.20 -0.74; Al 0.00 -2.40 -0.74; Al 0.00 2.35 1.17; Al -2.03 -1.17 1.18; Al 2.03 -1.17 1.17; Ru 0.00 2.44 -1.42; Ru 2.11 -1.22 -1.42; Ru -2.11 -1.22 -1.42; Al -2.11 1.22 3.16; Al 2.11 1.22 3.16; Al 0.00 -2.44 3.16; Ru 2.10 1.21 -3.27; Ru -2.10 1.21 -3.27; Ru 0.00 -2.43 -3.27; Ru 2.12 3.65 0.05; Ru 4.22 0.01 0.05; Ru 0.00 2.44 3.81; Ru 2.11 -1.22 3.81; Ru -2.11 -1.22 3.81; Al 0.00 2.43 -4.15; Al 2.11 -1.22 -4.15; Al -2.11 -1.22 -4.15; Ru 2.10 3.65 2.36; Ru -2.11 3.65 2.36; Ru -4.22 -0.01 2.36; Al 2.11 3.65 -2.54; Al 4.22 0.01 -2.54; Al 0.00 0.00 4.93; Al -4.22 -2.44 -0.74; Ru 0.00 0.00 -5.01; Al 4.22 2.43 1.22; Ru 4.22 2.44 -1.39; Al -4.22 -2.44 3.15; Ru -4.22 -2.44 -3.29; Ru 2.11 1.22 5.69; Ru -2.11 1.22 5.69; Ru 0.00 -2.44 5.69; Ru 4.22 2.43 3.83; Al 2.11 1.21 -5.91; Al -2.11 1.21 -5.91; Al 0.00 -2.44 -5.91; Al 4.22 2.43 -4.14; Al 4.22 0.00 4.95; Al 2.11 3.65 4.95; Ru 2.11 3.65 -5.03; Ru -2.11 3.65 -5.03; Ru -4.22 0.00 -5.03; Al 0.00 2.43 6.56; Al -2.11 -1.22 6.56; Al 2.11 -1.22 6.56; Ru 0.00 2.43 -6.78; Ru 2.11 -1.22 -6.78; Ru -2.11 -1.22 -6.78; Ru 6.32 3.65 0.05; Ru 0.00 0.00 7.44; Ru -4.22 -2.44 5.69; Al 0.00 -0.01 -7.51; Al -4.22 -2.44 -5.91; Al 6.32 3.65 -2.54; Al 4.22 2.43 6.57; Ru 4.22 2.43 -6.78; Ru 2.11 3.65 7.44; Ru -2.11 3.65 7.44; Ru -4.22 0.00 7.44; Al 2.11 3.65 -7.52; Al -2.11 3.65 -7.52; Al -4.22 0.00 -7.52; Al 2.11 1.21 8.33; Al -2.11 1.21 8.33; Al 0.00 -2.44 8.33; Al 6.33 3.65 4.95; Ru 2.11 1.21 -8.66; Ru -2.11 1.21 -8.66; Ru 0.00 -2.44 -8.66; Ru 0.00 2.43 9.20; Ru 2.11 -1.22 9.20; Ru -2.11 -1.22 9.20; Al 0.00 2.43 -9.32; Al 2.11 -1.22 -9.32; Al -2.11 -1.22 -9.32; Al -4.22 -2.44 8.32; Al 0.00 -0.01 9.93; Ru -4.22 -2.44 -8.66; Ru 0.00 0.00 -10.12; Ru 4.22 2.43 9.20; Al 4.22 2.43 -9.32; Al 2.11 3.65 9.94; Al -2.11 3.65 9.94; Al -4.22 -0.01 9.94; Ru 2.11 3.65 -10.12; Ru -2.11 3.65 -10.12; Ru -4.22 0.00 -10.12; Ru -2.11 1.21 11.07; Ru 2.11 1.21 11.07; Ru 0.00 -2.44 11.07; Al 2.11 1.21 -11.28; Al -2.11 1.21 -11.28; Al 0.00 -2.44 -11.28; Al 0.00 2.43 11.73; Al 2.11 -1.22 11.73; Al -2.11 -1.22 11.73; Ru -4.22 -2.44 11.07; Al -4.22 -2.44 -11.28; Ru 0.00 0.00 -12.44; Al 4.22 2.43 11.73; Ru 2.11 3.65 -12.44; Ru -2.11 3.65 -12.44; Ru -4.22 0.00 -12.44"}, "run_times": ["relaxations with the learned potential PET-MAD, which propose the guest's sites, 2 runs (112 to 128 atoms): 53 to 67 s each on 16 vCPUs (AMD EPYC, Intel Xeon).", "r²SCAN relaxation, 6 runs (112 to 128 atoms): 106 to 575 s each on 8 vCPUs (AMD EPYC, Intel Xeon).", "r²SCAN single point, with a search for lower electronic states, in the DFT code (128 atoms): 36 s on one H200.", "r²SCAN single point, with a search for lower electronic states, in the DFT code (128 atoms): 26 s on one H100.", "PBEsol stresses of the perfect crystal, for its lattice, in the DFT code (2 atoms): 5 s on 16 vCPUs (AMD EPYC).", "PBEsol single point, with a search for lower electronic states, in the DFT code (128 atoms): 18 s on one H200.", "PBEsol single point, with a search for lower electronic states, in the DFT code (128 atoms): 79 s on 16 vCPUs (Intel Xeon).", "RPBE stresses of the perfect crystal, for its lattice, in the DFT code (2 atoms): 5 s on 16 vCPUs (AMD EPYC).", "RPBE single point, with a search for lower electronic states, in the DFT code (128 atoms): 20 s on one H100.", "RPBE single point, with a search for lower electronic states, in the DFT code (128 atoms): 94 s on 16 vCPUs (AMD EPYC).", "r²SCAN single point, with a search for lower electronic states, in the DFT code (112 atoms): 1,107 s on 8 vCPUs (Intel Xeon).", "r²SCAN single point, with a search for lower electronic states, in the DFT code, 2 runs (112 atoms): 311 to 1,307 s each on 16 vCPUs (AMD EPYC, Intel Xeon).", "PBEsol single point, with a search for lower electronic states, in the DFT code, 2 runs (112 atoms): 245 to 369 s each on 8 vCPUs (AMD EPYC).", "RPBE single point, with a search for lower electronic states, in the DFT code, 2 runs (112 atoms): 356 to 360 s each on 8 vCPUs (AMD EPYC, Intel Xeon)."]}